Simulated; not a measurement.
{"series": "Core levels after adsorption of WF6 on metals with adsorbed O", "what_changes": "the metal, with its usual cover of O", "about": "These values are gathered from the members' own records, and the series may have further members that aren't given here. A pair of members is compared in the methods that have both. The methods disagree on it if two put it in opposite orders, each by more than any stated margin, and it's otherwise too close to tell if one is within that margin. Signs are counted likewise. A percentage is null where the mean size is within the margin. Agreement between methods doesn't show that they're right.", "quantities": [{"quantity": "W 4f7/2 binding energy from the Fermi level, in eV", "methods_and_checks": ["Plane-wave PAW DFT in VASP 6.6.1, as the difference of total energies with and without a core hole, corrected on a surface for the hole's periodic images. Each functional takes the same structure, which r²SCAN+rVV10 in our DFT code relaxed, mostly from a learned potential's proposal. Each element's binding energies are tied to one measured line, so the functionals' agreement on their size shows little, and it's their changes between members that test them. The runs have a frozen core, and on our test molecules r²SCAN's 2p shifts of Al, Si, P and S were on average 6 to 7% larger than all-electron PySCF's, by up to 0.6 eV, and some metals' were off by as large a share or more. A small shift whose initial- and final-state parts nearly cancel can be off by a larger one. A member with unlike atoms of an element gives the sort that its note names. Unless the quantity names an element, that atom can be of another element from one member to the next, as the one that binds comes first. Outside metals each face has its own zero, its vacuum level, so a change of binding energy between faces includes that of their potentials, and spectra wouldn't show it as it stands. Members can differ in their site and coverage, and their own records have the known errors."], "members": [{"member": "Mo(110), with half a layer of O in threefold hollows (2×1)", "note": "4f7/2 of W in WF6, bonded to 6 F, and to O of the surface; its sort is unchecked against measurements", "r²SCAN": 35.05, "RPBE": 34.84, "PBEsol": 34.78}, {"member": "Ru(0001), with a quarter layer of O in hcp hollows (2×2)", "note": "4f7/2 of W in WF6, bonded to 6 F, and to O of the surface; its own record has a doubt; its sort is unchecked against measurements", "r²SCAN": 34.88, "RPBE": 34.58, "PBEsol": 34.47}, {"member": "Ir(111), with a quarter layer of O in fcc hollows (2×2)", "note": "4f7/2 of W in WF6, bonded to 6 F, and to O of the surface; its own record has a doubt; its sort is unchecked against measurements", "r²SCAN": 34.84, "RPBE": 34.55, "PBEsol": 34.44}], "agreement": {"margin": 0.1, "all methods": {"on_each_member's_sign": {"agree": 3, "disagree": 0}, "on_each_pair's_order": {"agree": 2, "disagree": 0, "too_close_to_tell": 1}}, "RPBE against r²SCAN": {"on_each_member's_sign": {"agree": 3, "disagree": 0}, "on_each_pair's_order": {"agree": 2, "disagree": 0, "too_close_to_tell": 1}, "mean_difference": -0.267, "mean_absolute_difference_as_percent_of_the_mean_size": 0.8, "mean_absolute_difference_in_changes_between_members_as_percent_of_their_mean_size": 42.9}, "PBEsol against r²SCAN": {"on_each_member's_sign": {"agree": 3, "disagree": 0}, "on_each_pair's_order": {"agree": 2, "disagree": 0, "too_close_to_tell": 1}, "mean_difference": -0.36, "mean_absolute_difference_as_percent_of_the_mean_size": 1.0, "mean_absolute_difference_in_changes_between_members_as_percent_of_their_mean_size": 66.7}}}, {"quantity": "shift from free WF6's W bonded to 6 F, in eV", "methods_and_checks": ["Plane-wave PAW DFT in VASP 6.6.1, as the difference of total energies with and without a core hole, corrected on a surface for the hole's periodic images. Each functional takes the same structure, which r²SCAN+rVV10 in our DFT code relaxed, mostly from a learned potential's proposal. Each element's binding energies are tied to one measured line, so the functionals' agreement on their size shows little, and it's their changes between members that test them. The runs have a frozen core, and on our test molecules r²SCAN's 2p shifts of Al, Si, P and S were on average 6 to 7% larger than all-electron PySCF's, by up to 0.6 eV, and some metals' were off by as large a share or more. A small shift whose initial- and final-state parts nearly cancel can be off by a larger one. A member with unlike atoms of an element gives the sort that its note names. Unless the quantity names an element, that atom can be of another element from one member to the next, as the one that binds comes first. Outside metals each face has its own zero, its vacuum level, so a change of binding energy between faces includes that of their potentials, and spectra wouldn't show it as it stands. Members can differ in their site and coverage, and their own records have the known errors."], "members": [{"member": "Mo(110), with half a layer of O in threefold hollows (2×1)", "note": "4f7/2 of W in WF6, bonded to 6 F, and to O of the surface; counted from free WF6's W bonded to 6 F; its sort is unchecked against measurements", "r²SCAN": -5.72, "RPBE": -5.44, "PBEsol": -5.25}, {"member": "Ru(0001), with a quarter layer of O in hcp hollows (2×2)", "note": "4f7/2 of W in WF6, bonded to 6 F, and to O of the surface; counted from free WF6's W bonded to 6 F; its own record has a doubt; its sort is unchecked against measurements", "r²SCAN": -5.78, "RPBE": -5.57, "PBEsol": -5.4}, {"member": "Ir(111), with a quarter layer of O in fcc hollows (2×2)", "note": "4f7/2 of W in WF6, bonded to 6 F, and to O of the surface; counted from free WF6's W bonded to 6 F; its own record has a doubt; its sort is unchecked against measurements", "r²SCAN": -5.32, "RPBE": -5.16, "PBEsol": -5.0}], "agreement": {"margin": 0.1, "all methods": {"on_each_member's_sign": {"agree": 3, "disagree": 0}, "on_each_pair's_order": {"agree": 2, "disagree": 0, "too_close_to_tell": 1}}, "RPBE against r²SCAN": {"on_each_member's_sign": {"agree": 3, "disagree": 0}, "on_each_pair's_order": {"agree": 2, "disagree": 0, "too_close_to_tell": 1}, "mean_difference": 0.217, "mean_absolute_difference_as_percent_of_the_mean_size": 3.9, "mean_absolute_difference_in_changes_between_members_as_percent_of_their_mean_size": 26.1}, "PBEsol against r²SCAN": {"on_each_member's_sign": {"agree": 3, "disagree": 0}, "on_each_pair's_order": {"agree": 2, "disagree": 0, "too_close_to_tell": 1}, "mean_difference": 0.39, "mean_absolute_difference_as_percent_of_the_mean_size": 7.0, "mean_absolute_difference_in_changes_between_members_as_percent_of_their_mean_size": 32.6}}}, {"quantity": "F 1s binding energy from the Fermi level, in eV", "methods_and_checks": ["Plane-wave PAW DFT in VASP 6.6.1, as the difference of total energies with and without a core hole, corrected on a surface for the hole's periodic images. Each functional takes the same structure, which r²SCAN+rVV10 in our DFT code relaxed, mostly from a learned potential's proposal. Each element's binding energies are tied to one measured line, so the functionals' agreement on their size shows little, and it's their changes between members that test them. The runs have a frozen core, and on our test molecules r²SCAN's 2p shifts of Al, Si, P and S were on average 6 to 7% larger than all-electron PySCF's, by up to 0.6 eV, and some metals' were off by as large a share or more. A small shift whose initial- and final-state parts nearly cancel can be off by a larger one. A member with unlike atoms of an element gives the sort that its note names. Unless the quantity names an element, that atom can be of another element from one member to the next, as the one that binds comes first. Outside metals each face has its own zero, its vacuum level, so a change of binding energy between faces includes that of their potentials, and spectra wouldn't show it as it stands. Members can differ in their site and coverage, and their own records have the known errors."], "members": [{"member": "Mo(110), with half a layer of O in threefold hollows (2×1)", "note": "1s of F in WF6, bonded to W, and to Mo of the surface; its sort is unchecked against measurements", "r²SCAN": 684.4, "RPBE": 684.31, "PBEsol": 684.43}, {"member": "Ru(0001), with a quarter layer of O in hcp hollows (2×2)", "note": "1s of F in WF6, bonded to W, and to Ru of the surface; its own record has a doubt; its sort is unchecked against measurements", "r²SCAN": 683.3, "RPBE": 683.28, "PBEsol": 683.41}, {"member": "Ir(111), with a quarter layer of O in fcc hollows (2×2)", "note": "1s of F in WF6, bonded to W, and to Ir of the surface; its own record has a doubt; its sort is unchecked against measurements", "r²SCAN": 683.11, "RPBE": 683.13, "PBEsol": 683.25}], "agreement": {"margin": 0.1, "all methods": {"on_each_member's_sign": {"agree": 3, "disagree": 0}, "on_each_pair's_order": {"agree": 3, "disagree": 0}}, "RPBE against r²SCAN": {"on_each_member's_sign": {"agree": 3, "disagree": 0}, "on_each_pair's_order": {"agree": 3, "disagree": 0}, "mean_difference": -0.03, "mean_absolute_difference_as_percent_of_the_mean_size": 0.0, "mean_absolute_difference_in_changes_between_members_as_percent_of_their_mean_size": 8.5}, "PBEsol against r²SCAN": {"on_each_member's_sign": {"agree": 3, "disagree": 0}, "on_each_pair's_order": {"agree": 3, "disagree": 0}, "mean_difference": 0.0933, "mean_absolute_difference_as_percent_of_the_mean_size": 0.0, "mean_absolute_difference_in_changes_between_members_as_percent_of_their_mean_size": 8.5}}}, {"quantity": "shift from free WF6's F bonded to W, in eV", "methods_and_checks": ["Plane-wave PAW DFT in VASP 6.6.1, as the difference of total energies with and without a core hole, corrected on a surface for the hole's periodic images. Each functional takes the same structure, which r²SCAN+rVV10 in our DFT code relaxed, mostly from a learned potential's proposal. Each element's binding energies are tied to one measured line, so the functionals' agreement on their size shows little, and it's their changes between members that test them. The runs have a frozen core, and on our test molecules r²SCAN's 2p shifts of Al, Si, P and S were on average 6 to 7% larger than all-electron PySCF's, by up to 0.6 eV, and some metals' were off by as large a share or more. A small shift whose initial- and final-state parts nearly cancel can be off by a larger one. A member with unlike atoms of an element gives the sort that its note names. Unless the quantity names an element, that atom can be of another element from one member to the next, as the one that binds comes first. Outside metals each face has its own zero, its vacuum level, so a change of binding energy between faces includes that of their potentials, and spectra wouldn't show it as it stands. Members can differ in their site and coverage, and their own records have the known errors."], "members": [{"member": "Mo(110), with half a layer of O in threefold hollows (2×1)", "note": "1s of F in WF6, bonded to W, and to Mo of the surface; counted from free WF6's F bonded to W; its sort is unchecked against measurements", "r²SCAN": -3.9, "RPBE": -3.92, "PBEsol": -3.75}, {"member": "Ru(0001), with a quarter layer of O in hcp hollows (2×2)", "note": "1s of F in WF6, bonded to W, and to Ru of the surface; counted from free WF6's F bonded to W; its own record has a doubt; its sort is unchecked against measurements", "r²SCAN": -4.88, "RPBE": -4.84, "PBEsol": -4.63}, {"member": "Ir(111), with a quarter layer of O in fcc hollows (2×2)", "note": "1s of F in WF6, bonded to W, and to Ir of the surface; counted from free WF6's F bonded to W; its own record has a doubt; its sort is unchecked against measurements", "r²SCAN": -4.57, "RPBE": -4.54, "PBEsol": -4.35}], "agreement": {"margin": 0.1, "all methods": {"on_each_member's_sign": {"agree": 3, "disagree": 0}, "on_each_pair's_order": {"agree": 3, "disagree": 0}}, "RPBE against r²SCAN": {"on_each_member's_sign": {"agree": 3, "disagree": 0}, "on_each_pair's_order": {"agree": 3, "disagree": 0}, "mean_difference": 0.0167, "mean_absolute_difference_as_percent_of_the_mean_size": 0.7, "mean_absolute_difference_in_changes_between_members_as_percent_of_their_mean_size": 6.1}, "PBEsol against r²SCAN": {"on_each_member's_sign": {"agree": 3, "disagree": 0}, "on_each_pair's_order": {"agree": 3, "disagree": 0}, "mean_difference": 0.207, "mean_absolute_difference_as_percent_of_the_mean_size": 4.6, "mean_absolute_difference_in_changes_between_members_as_percent_of_their_mean_size": 10.2}}}, {"quantity": "shift from the substrate's own line, of a surface atom that the species has changed, in eV", "methods_and_checks": ["Plane-wave PAW DFT in VASP 6.6.1, as the difference of total energies with and without a core hole, corrected on a surface for the hole's periodic images. Each functional takes the same structure, which r²SCAN+rVV10 in our DFT code relaxed, mostly from a learned potential's proposal. Each element's binding energies are tied to one measured line, so the functionals' agreement on their size shows little, and it's their changes between members that test them. The runs have a frozen core, and on our test molecules r²SCAN's 2p shifts of Al, Si, P and S were on average 6 to 7% larger than all-electron PySCF's, by up to 0.6 eV, and some metals' were off by as large a share or more. A small shift whose initial- and final-state parts nearly cancel can be off by a larger one. A member with unlike atoms of an element gives the sort that its note names. Unless the quantity names an element, that atom can be of another element from one member to the next, as the one that binds comes first. Outside metals each face has its own zero, its vacuum level, so a change of binding energy between faces includes that of their potentials, and spectra wouldn't show it as it stands. Members can differ in their site and coverage, and their own records have the known errors."], "members": [{"member": "Mo(110), with half a layer of O in threefold hollows (2×1)", "note": "3d5/2 of surface Mo bonded to O and 10 Mo, and to F of the species; its sort is unchecked against measurements", "r²SCAN": 0.22, "RPBE": 0.18, "PBEsol": 0.19}, {"member": "Ru(0001), with a quarter layer of O in hcp hollows (2×2)", "note": "3d5/2 of surface Ru bonded to 9 Ru, and to F of the species; its own record has a doubt; its sort is unchecked against measurements", "r²SCAN": -0.12, "RPBE": -0.1, "PBEsol": -0.07}, {"member": "Ir(111), with a quarter layer of O in fcc hollows (2×2)", "note": "4f7/2 of surface Ir bonded to 9 Ir, and to F of the species; its own record has a doubt; its sort is unchecked against measurements", "r²SCAN": -0.18, "RPBE": -0.18, "PBEsol": -0.16}], "agreement": {"margin": 0.1, "all methods": {"on_each_member's_sign": {"agree": 2, "disagree": 0, "too_close_to_tell": 1}, "on_each_pair's_order": {"agree": 2, "disagree": 0, "too_close_to_tell": 1}}, "RPBE against r²SCAN": {"on_each_member's_sign": {"agree": 2, "disagree": 0, "too_close_to_tell": 1}, "on_each_pair's_order": {"agree": 2, "disagree": 0, "too_close_to_tell": 1}, "mean_difference": -0.00667, "mean_absolute_difference_as_percent_of_the_mean_size": 11.5, "mean_absolute_difference_in_changes_between_members_as_percent_of_their_mean_size": 15.0}, "PBEsol against r²SCAN": {"on_each_member's_sign": {"agree": 2, "disagree": 0, "too_close_to_tell": 1}, "on_each_pair's_order": {"agree": 2, "disagree": 0, "too_close_to_tell": 1}, "mean_difference": 0.0133, "mean_absolute_difference_as_percent_of_the_mean_size": 19.2, "mean_absolute_difference_in_changes_between_members_as_percent_of_their_mean_size": 20.0}}}]}